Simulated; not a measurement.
{"formula": "Ta3P", "space_group": "P4_2/n", "property": "optical response and colour of a metal", "method": {"name": "r²SCAN", "program": "dft", "known_error": "In our tests on 21 metals, its reflectance near 633 nm missed the measured one by 4 percentage points in the median, but by 19 to 28 in copper, TiN and AuAl₂, and in an earlier test by 38 in VN."}, "notes": ["The spectrum is that of independent particles, without local fields or spin–orbit coupling. The free electrons' damping isn't calculated, but taken as 0.1 eV. The transitions between bands are smeared by 0.1 eV, and their lifetimes, which would smooth peaks and dips, are left out.", "A reflectance is a flat surface's at normal incidence, and the colour is that of its mirror reflection in daylight. They and ε are means over polarisations. The film is free-standing and has that mean ε, and the sunlight is AM1.5G. The sphere is far smaller than the wavelength, and a value for a range is a mean over photon energy.", "The lowest plasmon is taken as the first energy at which ε₁ rises through zero with an ε₂ under 2, or under 5 if that zero is sharp. The strongest peak of energy loss can lie far higher. Over 8 eV ε₁ often grazes zero, so the plasmon can be many eV wide, and another zero could have counted. Its energy hasn't been tested against measurement."], "values": {"unscreened_plasma_energy_of_free_electrons_eV": 2.25, "least_unscreened_plasma_energy_over_polarisations_eV": 2.19, "polarisation_of_plasmon_and_onset": "none, as they are those of the mean ε", "lowest_plasmon_eV": 22.43, "interband_onset_eV": null, "reflectance_percent": {"450 nm": 51, "550 nm": 54, "633 nm": 55, "650 nm": 55}, "permittivity_at_633_nm": {"ε1": 3.7, "ε2": 25}, "interband_ε2": {"0.5 eV": 85, "0.75 eV": 59, "1 eV": 45, "1.25 eV": 35, "1.5 eV": 30, "2 eV": 25, "3 eV": 18, "5 eV": 12}, "colour_CIELAB": {"L*": 78, "a*": 0, "b*": 2, "C*": 2}, "sunlight_absorbed_by_an_opaque_piece_percent": 42, "daylight_through_a_10_nm_film_percent": 19, "width_of_hyperbolic_range_eV": 0.0, "absorption_of_a_small_sphere_in_water_um2_per_um3": {"400 to 700 nm": 12, "700 to 1350 nm": 4.3}, "mean_interband_ε2_from_800_to_2500_nm": 48}, "structure": {"origin_choice": 2, "cell": {"a": 10.165, "c": 5.027}, "sites": [["Ta", "8g", 0.0442, 0.5536, 0.2459], ["Ta", "8g", 0.1045, 0.2452, 0.0063], ["Ta", "8g", 0.1552, 0.6596, 0.7405], ["P", "8g", 0.0425, 0.2397, 0.5083]], "relaxed_in": "r²SCAN", "starting_structure": "a measured one from the Crystallography Open Database"}, "ground_state": {"method": "r²SCAN", "program": "dft", "energy_above_hull_meV_per_atom": 0, "magnetic_order": "none"}, "notes_on_the_results": {"notes": ["The free electrons' plasma energy is 2.25 eV (2.2 across c and 2.4 along c). The mean ε₁ first rises through zero at 0.88 eV, but with an ε₂ of 51 that is too damped to count as a plasmon. The lowest zero that is sharp, or has little loss, is the plasmon at 22.43 eV.", "The mean ε₂ of the transitions between bands is already over 1 at 0.3 eV, the lowest energy that is looked at, so no onset is given. A clear window, in which it stays under 1 just above the plasmon, is looked for only where the plasmon lies under 5 eV.", "The absorption of a small sphere of it in water has no strong, clear peak between 0.5 and 5 eV, but rises to 41 μm² per μm³ by 5 eV. The sphere's plasmon needs ε₁ near −3.5 and a small ε₂.", "From 4.24 eV to 5.70 eV, ε₁ is negative for one polarisation and positive for another, and that is the widest of several such stretches. But to count as hyperbolic it has to be larger in size than ε₂ in both, and no such range is 0.05 eV wide. Within that stretch it comes nearest at 5.40 eV, where ε is −0.75 + 11i across c and 0.93 + 12i along c."]}, "run_times": {"this_property": ["r²SCAN single point with independent-particle optics (32 atoms, 108 k-points, 275 empty bands): 2.3 h on 16 vCPUs (AMD EPYC)."]}}